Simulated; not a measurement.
{"formula": "Sr4YTi5O15", "space_group": "C2/m", "property": "relaxed structure and formation energy", "method": {"name": "r²SCAN+U (U = 1.4 eV on Ti)", "program": "dft", "known_error": "On oxides and halides with a U in our tests, it missed measured formation enthalpies by 0.03 eV per atom and volumes by 1% on average. Its competing phases and elements may have used any of our builds. Put on one zero, their energies agreed within 0.13 meV per atom in nine of ten, but about one magnetic run in fifty ended in another state."}, "notes": ["A learned potential took the relaxation's first steps, and DFT finished it. No distortion of lower symmetry was looked for, except any that an order of spins or orbitals brings, so the crystal may be unstable against one.", "The hull is built from a list of measured and predicted phases of these elements, in the same method. Most of those were relaxed by a learned potential and then loosely by DFT, which in a few left the potential's cell as it was.", "The energies of the metals with a U, and of O₂, F₂ and Cl₂, each have a shift that is fitted to measured formation enthalpies.", "The states at the Fermi level are averaged over about 0.1 eV.", "A label such as Sr1 counts that element's sites, in the structure's order.", "The formation energy is relative to fcc Sr (ferromagnetic in r²SCAN, unlike the real metal; the moments lower that metal by about 8 meV per Sr atom), hcp Y (ferromagnetic in r²SCAN, unlike the real metal; the moments lower that metal by about 40 meV per Y atom), Ti's fitted energy and O₂'s fitted energy.", "Our list of phases has no other structure of this formula, so none was compared.", "r²SCAN+U can choose the wrong magnetic order, or give one to a crystal that really has none."], "caution": "Some of these results are doubtful; see the notes after them.", "structure": {"cell": {"a": 16.529, "b": 5.524, "c": 6.758, "beta": 105.64}, "sites": [["Sr", "4i", 0.1986, 0, 0.8002], ["Sr", "4i", 0.3998, 0, 0.6012], ["Y", "2a", 0, 0, 0], ["Ti", "2c", 0, 0, 0.5], ["Ti", "4i", 0.1997, 0, 0.3025], ["Ti", "4i", 0.4006, 0, 0.0978], ["O", "2b", 0, 0.5, 0], ["O", "4f", 0.25, 0.25, 0.5], ["O", "4i", 0.1002, 0, 0.4051], ["O", "4i", 0.2985, 0, 0.1909], ["O", "8j", 0.0467, 0.2447, 0.7093], ["O", "8j", 0.1423, 0.2426, 0.1005]], "relaxed_in": "r²SCAN+U (U = 1.4 eV on Ti)", "before_relaxation": {"source": "a guess, made by putting other elements into another crystal's structure, and relaxing or resizing it with learned potentials", "space_group": "C2/m", "cell": {"a": 16.502, "b": 5.517, "c": 6.756, "beta": 105.67}, "sites": [["Sr", "4i", 0.1988, 0, 0.8004], ["Sr", "4i", 0.3998, 0, 0.6014], ["Y", "2a", 0, 0, 0], ["Ti", "2c", 0, 0, 0.5], ["Ti", "4i", 0.1998, 0, 0.3021], ["Ti", "4i", 0.4004, 0, 0.0982], ["O", "2b", 0, 0.5, 0], ["O", "4f", 0.25, 0.25, 0.5], ["O", "4i", 0.0996, 0, 0.4021], ["O", "4i", 0.2984, 0, 0.1913], ["O", "8j", 0.0476, 0.245, 0.7081], ["O", "8j", 0.1429, 0.243, 0.0999]]}}, "values": {"formation_energy_eV_per_atom": -3.447, "energy_above_hull_meV_per_atom": 39, "band_gap_eV": 0.0, "states_at_fermi_level_per_eV_per_atom": 0.15, "unenhanced_sommerfeld_coefficient_mJ_per_K2_per_mol_of_atoms": 0.36, "density_g_per_cm3": 5.14, "volume_Å3_per_atom": 11.88, "magnetic_order": "ferromagnetic", "kind_of_order_is_decided_in_this_method": false, "net_moment_μB_per_formula_unit": 0.92, "dimensions_of_bonding": 3, "is_polar": false, "nearest_neighbours_Å": {"Ti–O": 1.93, "Y–O": 2.63, "Sr–O": 2.71}, "neighbours": {"Sr1 and Sr2": "12 O at 2.71 to 2.90 Å [SrO₁₂ cuboctahedron]", "Y": "12 O at 2.63 to 2.79 Å [YO₁₂ cuboctahedron]", "Ti1, Ti2 and Ti3": "6 O at 1.93 to 1.97 Å [TiO₆ octahedron, angles 86 to 94°]", "O1": "2 Ti at 1.93 Å (180° apart), 2 Sr at 2.76 Å and 2 Y at 2.76 Å", "O2 and O4": "2 Ti at 1.94 to 1.97 Å (176 to 180° apart) and 4 Sr at 2.71 to 2.83 Å", "O3, O5 and O6": "2 Ti at 1.93 to 1.96 Å (173 to 179° apart), 3 Sr at 2.71 to 2.90 Å and 1 Y at 2.63 to 2.79 Å"}, "shortest_distances_of_other_pairs_Å": {"Sr–Ti": 3.35, "Y–Ti": 3.37, "Ti–Ti": 3.86, "Sr–Y": 3.87, "Sr–Sr": 3.91}, "lowest_mixture_of_other_formulas": [{"formula": "SrTiO3", "space_group": "I4/mcm", "share_of_atoms": 0.8, "formation_energy_eV_per_atom": -3.459, "structure_is_from": "the Materials Project"}, {"formula": "YTiO3", "space_group": "Pnma", "share_of_atoms": 0.2, "formation_energy_eV_per_atom": -3.595, "structure_is_from": "the Materials Project"}], "energy_above_that_mixture_meV_per_atom": 39}, "notes_on_the_results": {"notes": ["Through its 12 O, Sr1 shares faces with 5 Sr, 1 Y and 8 Ti, and corners with 9 Sr and 3 Y. Through its 12 O, Sr2 shares faces with 4 Sr, 2 Y and 8 Ti, and corners with 10 Sr and 2 Y. Through its 12 O, Y shares faces with 6 Sr and 8 Ti, and corners with 10 Sr and 2 Y. Through their 6 O, Ti1 and Ti3 each share faces with 6 Sr and 2 Y, and corners with 6 Ti (Ti–O–Ti 173 to 180°). Through its 6 O, Ti2 shares faces with 7 Sr and 1 Y, and corners with 6 Ti (Ti–O–Ti 173 to 180°).", "The relaxed crystal is itself among the listed phases, one built by analogy with a form of Sr₄LaTi₅O₁₅.", "The magnetic order is undecided, since the lowest states are too close to rank with confidence.", "Occupations of the d shells' natural orbitals, out of 1 for each spin, with U = 1.4 eV on Ti: Ti1, majority 0.29, 0.28, 0.24, 0.23, 0.22 and minority 0.28 × 2, 0.16 × 3; Ti2, majority 0.28 × 2, 0.24 × 2, 0.23 and minority 0.28, 0.27, 0.16 × 3; Ti3, majority 0.28 × 2, 0.24, 0.23, 0.22 and minority 0.28 × 2, 0.16 × 3.", "The electrons with a U may settle in several states, and this is the lowest that a search found in this cell.", "Its Fermi level lies about 0.5 eV above a gap of about 2.5 eV, with 1 electron between them for every 25 atoms. A functional without exact exchange, or a high symmetry, can spread out a carrier that the real crystal traps.", "The crystal comes out as a metal with its U, which suits insulators: a U favours moments, and an order of charges or orbitals that would open a gap can be missed."]}, "run_times": {"relaxation_and_ground_state": ["The learned potential PET-MAD, first guess at the structure, which DFT may not use (25 atoms): 14 s on 4 vCPUs (AMD EPYC).", "r²SCAN+U single point, 12 runs: from 9 s (25 atoms, 100 k-points, light settings) to 45 s (25 atoms, 324 k-points, spin-polarised) on 16 vCPUs (AMD EPYC), summing to 4.2 min.", "r²SCAN+U single point, 2 runs (25 atoms, 20 k-points, spin-polarised, light settings): 21 to 28 s each on 4 vCPUs (AMD EPYC).", "r²SCAN+U relaxation, 2 runs (25 atoms): 31 s (147 k-points, 5 steps) and 78 s (324 k-points, spin-polarised, 4 steps) on 16 vCPUs (AMD EPYC).", "r²SCAN+U search for the lowest filling of the orbitals (25 atoms, 9 k-points, spin-polarised, light settings): 18 s on 4 vCPUs (AMD EPYC).", "r²SCAN+U single point with band energies, 3 runs (25 atoms, 324 k-points, spin-polarised): from 35 s (bands at 11 k-points) to 77 s (bands at 216 k-points) on 16 vCPUs (AMD EPYC), summing to 2.7 min.", "Together these used 2.4 vCPU-hours."]}}